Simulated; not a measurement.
{"formula": "CrN", "space_group": "Fm-3m", "property": "barrier to an ion's migration", "of": {"ion": "N", "charge": -3, "mechanism": "vacancy", "path": "the easiest"}, "method": {"name": "r²SCAN in a supercell, on paths from nudged elastic bands in the learned potential PET-OMat", "program": "The DFT code, with UPET 0.3.1 and ASE 3.30 for the paths", "known_error": "Ions with a charge of over 2, whose supercells err more, weren't tested against measurements, but plain r²SCAN missed 15 measured barriers of other vacancies by 0.12 eV on average; none of those tests was on a magnet."}, "notes": ["The remaining notes are on the crystal's structure and ground state.", "r²SCAN can choose the wrong magnetic order, or give one to a crystal that really has none."], "caution": "The crystal's structure or ground state is in some doubt; see the notes after the results.", "structure": {"cell": {"a": 4.142}, "sites": [["Cr", "4a", 0, 0, 0], ["N", "4b", 0.5, 0.5, 0.5]], "relaxed_in": "r²SCAN", "starting_structure": "a measured one from the Crystallography Open Database"}, "values": {"barrier_eV": null}, "ground_state": {"method": "r²SCAN", "program": "dft", "energy_above_hull_meV_per_atom": 0, "magnetic_order": "antiferromagnetic"}, "notes_on_the_results": {"notes": ["No barrier is given, since with the charge of N as a simple ion, the vacancy's supercell has no gap left, so either that isn't its charge or the supercell is too small.", "The search ran in the learned potential PET-OMat, in a supercell of 64 atoms that repeats every 8.3 Å, with the crystal's lattice held. The vacancy is made by removing N³⁻, against a uniform background charge. The crystal's gap is too narrow to tell whether the vacancy keeps that charge, or passes some of it to the bands.", "Energies are counted from the vacancy's lowest form, and the potential's values, in the same supercell, are in brackets. Those come from structures that the potential relaxed and DFT didn't. The hop calculated in r²SCAN is one of 2.93 Å along ⟨110⟩, with its saddle at 3.57 eV (1.43).", "DFT's steps broke off before they had settled the saddle at 3.57 eV, so that energy is only the last step's, and is no result. The potential's own energies, on structures that it relaxed and DFT didn't, give 1.43 eV in this supercell. Taken as they stand, DFT's give a path in all three directions at 3.57 eV. That figure comes from a run that broke down, so it is no result.", "In the supercell the potential has 1.43 eV for the saddle that limits its own easiest path, and on the same structures, with no atom moved, a second potential, MACE-MPA-0, has 1.00 eV.", "The remaining notes are on the crystal's structure and ground state.", "In its magnetic order, a distortion strains the crystal by up to 1.7% and shifts atoms by up to 0.08 Å, which is averaged out in the structure that is given.", "Calculated moments can open a gap as narrow as this crystal's in one that is really a metal, as r²SCAN's do in TaSe₂, though a real gap may also be wider."]}, "run_times": {"this_property": ["The learned potential PET-OMat, relaxations and nudged elastic bands for a vacancy's hops (63 atoms, at least 1 path, minima and saddles relaxed again with 255 atoms): 3.3 min on 16 vCPUs (Intel Xeon).", "The learned potential PET-OMat, finite-difference Hessian to precondition DFT's steps, 2 runs (63 atoms): 35 to 37 s each on 4 vCPUs (AMD EPYC).", "r²SCAN single point, 7 runs (63 atoms, 2×2×2 k-mesh, spin-polarised, charged cell): 47 to 60 s each on 4 vCPUs (AMD EPYC), summing to 6.3 min.", "r²SCAN single point, 11 runs (63 atoms, 2×2×2 k-mesh, spin-polarised, charged cell): 22 to 31 s each on 16 vCPUs (AMD EPYC), summing to 4.7 min.", "Together these used 2.6 vCPU-hours."]}}